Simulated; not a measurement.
{"series": "The ions of RhF₃₋ₙ(OH)ₙ, in the gas", "what_changes": "the number of F ligands that OH replaces, n", "about": "These values are gathered from the members' own records, and the series may have further members that aren't given here. A pair of members is compared in the methods that have both. The methods disagree on it if two put it in opposite orders, each by more than any stated margin, and it's otherwise too close to tell if one is within that margin. Signs are counted likewise. A percentage is null where the mean size is within the margin. Agreement between methods doesn't show that they're right.", "quantities": [{"quantity": "the vertical ionisation energy, in eV", "methods_and_checks": ["Single points in PySCF, in a triple-zeta basis with diffuse functions (quadruple zeta for CCSD(T)), on ωB97X-D3(BJ) structures, with a shared spin–orbit shift and, unless the value is vertical, zero-point energy. A member may never have been made. The check that follows covers only the members that are marked as within it. On 24 measured vertical ionisation energies of transition metals' compounds (d⁰ and d¹⁰ halides and oxides, metallocenes and two carbonyls), ωB97M-V is off by a mean of 0.22 eV (2.3%), which passes the limit of 5% that was set beforehand, as do its trends."], "members": [{"member": "RhF3", "ωB97M-V": 11.79, "PBE0-D3(BJ)": 11.54, "r²SCAN-D4": 11.15, "B2GP-PLYP-D3(BJ)": 11.57, "CCSD(T)": 11.64}, {"member": "RhF2(OH)", "ωB97M-V": 11.01, "PBE0-D3(BJ)": 10.77, "r²SCAN-D4": 10.44, "B2GP-PLYP-D3(BJ)": 10.71, "CCSD(T)": 10.9}, {"member": "Rh(OH)3", "ωB97M-V": 9.43, "PBE0-D3(BJ)": 9.22, "r²SCAN-D4": 8.95, "B2GP-PLYP-D3(BJ)": 9.19, "CCSD(T)": 9.33}], "agreement": {"margin": 0.05, "all methods": {"on_each_member's_sign": {"agree": 3, "disagree": 0}, "on_each_pair's_order": {"agree": 3, "disagree": 0}}, "PBE0-D3(BJ) against ωB97M-V": {"on_each_member's_sign": {"agree": 3, "disagree": 0}, "on_each_pair's_order": {"agree": 3, "disagree": 0}, "mean_difference": -0.233, "mean_absolute_difference_as_percent_of_the_mean_size": 2.2, "mean_absolute_difference_in_changes_between_members_as_percent_of_their_mean_size": 1.7}, "r²SCAN-D4 against ωB97M-V": {"on_each_member's_sign": {"agree": 3, "disagree": 0}, "on_each_pair's_order": {"agree": 3, "disagree": 0}, "mean_difference": -0.563, "mean_absolute_difference_as_percent_of_the_mean_size": 5.2, "mean_absolute_difference_in_changes_between_members_as_percent_of_their_mean_size": 6.8}, "B2GP-PLYP-D3(BJ) against ωB97M-V": {"on_each_member's_sign": {"agree": 3, "disagree": 0}, "on_each_pair's_order": {"agree": 3, "disagree": 0}, "mean_difference": -0.253, "mean_absolute_difference_as_percent_of_the_mean_size": 2.4, "mean_absolute_difference_in_changes_between_members_as_percent_of_their_mean_size": 3.4}, "CCSD(T) against ωB97M-V": {"on_each_member's_sign": {"agree": 3, "disagree": 0}, "on_each_pair's_order": {"agree": 3, "disagree": 0}, "mean_difference": -0.12, "mean_absolute_difference_as_percent_of_the_mean_size": 1.1, "mean_absolute_difference_in_changes_between_members_as_percent_of_their_mean_size": 2.1}}}, {"quantity": "the adiabatic ionisation energy, in eV", "methods_and_checks": ["Single points in PySCF, in a triple-zeta basis with diffuse functions (quadruple zeta for CCSD(T)), on ωB97X-D3(BJ) structures, with a shared spin–orbit shift and, unless the value is vertical, zero-point energy. A member may never have been made. Each ion has the lowest form that any start reached. Other isomers weren't searched for, and may lie lower. The check that follows covers only the members that are marked as within it. On 23 measured adiabatic ionisation energies of transition metals' compounds (small oxides, carbonyls, Cp compounds and three monofluorides), ωB97M-V is off by a mean of 0.22 eV (2.9%), which passes the limit of 5% that was set beforehand, as do its trends."], "members": [{"member": "RhF3", "note": "The methods disagree on the spin of RhF3⁺: the quartet is lower in PBE0-D3(BJ) and r²SCAN-D4, by up to 0.16 eV. The relaxed RhF3⁺ is taken as the doublet in every method. In r²SCAN-D4 the adiabatic ionisation energy is above the vertical one, by up to 0.13 eV in electronic energy, which a method's own lowest structures and states couldn't give. These are single points on ωB97X-D3(BJ)'s, so at least one of the two values is poor there.", "ωB97M-V": 11.64, "PBE0-D3(BJ)": 11.52, "r²SCAN-D4": 11.28, "B2GP-PLYP-D3(BJ)": 11.42, "CCSD(T)": 11.55}, {"member": "RhF2(OH)", "note": "The methods disagree on the spin of RhF2(OH)⁺: the quartet is lower in r²SCAN-D4, by up to 0.02 eV. The relaxed RhF2(OH)⁺ is taken as the doublet in every method.", "ωB97M-V": 10.67, "PBE0-D3(BJ)": 10.54, "r²SCAN-D4": 10.33, "B2GP-PLYP-D3(BJ)": 10.44, "CCSD(T)": 10.58}, {"member": "Rh(OH)3", "ωB97M-V": 9.21, "PBE0-D3(BJ)": 9.0, "r²SCAN-D4": 8.77, "B2GP-PLYP-D3(BJ)": 9.01, "CCSD(T)": 9.17}], "agreement": {"margin": 0.05, "all methods": {"on_each_member's_sign": {"agree": 3, "disagree": 0}, "on_each_pair's_order": {"agree": 3, "disagree": 0}}, "PBE0-D3(BJ) against ωB97M-V": {"on_each_member's_sign": {"agree": 3, "disagree": 0}, "on_each_pair's_order": {"agree": 3, "disagree": 0}, "mean_difference": -0.153, "mean_absolute_difference_as_percent_of_the_mean_size": 1.5, "mean_absolute_difference_in_changes_between_members_as_percent_of_their_mean_size": 3.7}, "r²SCAN-D4 against ωB97M-V": {"on_each_member's_sign": {"agree": 3, "disagree": 0}, "on_each_pair's_order": {"agree": 3, "disagree": 0}, "mean_difference": -0.38, "mean_absolute_difference_as_percent_of_the_mean_size": 3.6, "mean_absolute_difference_in_changes_between_members_as_percent_of_their_mean_size": 4.1}, "B2GP-PLYP-D3(BJ) against ωB97M-V": {"on_each_member's_sign": {"agree": 3, "disagree": 0}, "on_each_pair's_order": {"agree": 3, "disagree": 0}, "mean_difference": -0.217, "mean_absolute_difference_as_percent_of_the_mean_size": 2.1, "mean_absolute_difference_in_changes_between_members_as_percent_of_their_mean_size": 1.2}, "CCSD(T) against ωB97M-V": {"on_each_member's_sign": {"agree": 3, "disagree": 0}, "on_each_pair's_order": {"agree": 3, "disagree": 0}, "mean_difference": -0.0733, "mean_absolute_difference_as_percent_of_the_mean_size": 0.7, "mean_absolute_difference_in_changes_between_members_as_percent_of_their_mean_size": 2.1}}}, {"quantity": "the adiabatic electron affinity, in eV", "methods_and_checks": ["Single points in PySCF, in a triple-zeta basis with diffuse functions (quadruple zeta for CCSD(T)), on ωB97X-D3(BJ) structures, with a shared spin–orbit shift and, unless the value is vertical, zero-point energy. A member may never have been made. Each ion has the lowest form that any start reached. Other isomers weren't searched for, and may lie lower. The check that follows covers only the members that are marked as within it. On 36 measured adiabatic electron affinities of transition metals' compounds (mostly oxides and carbonyls, with only two halides), ωB97M-V is off by a mean of 0.20 eV (9.8%), which passes the limit of 12% that was set beforehand, as do its trends."], "members": [{"member": "RhF3", "note": "The methods disagree on the spin of RhF3⁻: the quartet is lower in B2GP-PLYP-D3(BJ), by up to 0.04 eV. The relaxed RhF3⁻ is taken as the doublet in every method.", "ωB97M-V": 3.72, "PBE0-D3(BJ)": 3.38, "r²SCAN-D4": 3.14, "B2GP-PLYP-D3(BJ)": 3.53, "CCSD(T)": 3.59}, {"member": "RhF2(OH)", "ωB97M-V": 3.24, "PBE0-D3(BJ)": 2.9, "r²SCAN-D4": 2.66, "B2GP-PLYP-D3(BJ)": 2.98, "CCSD(T)": 3.07}, {"member": "Rh(OH)3", "ωB97M-V": 2.24, "PBE0-D3(BJ)": 1.97, "r²SCAN-D4": 1.8, "B2GP-PLYP-D3(BJ)": 1.9, "CCSD(T)": 2.02}], "agreement": {"margin": 0.05, "all methods": {"on_each_member's_sign": {"agree": 3, "disagree": 0}, "on_each_pair's_order": {"agree": 3, "disagree": 0}}, "PBE0-D3(BJ) against ωB97M-V": {"on_each_member's_sign": {"agree": 3, "disagree": 0}, "on_each_pair's_order": {"agree": 3, "disagree": 0}, "mean_difference": -0.317, "mean_absolute_difference_as_percent_of_the_mean_size": 10.3, "mean_absolute_difference_in_changes_between_members_as_percent_of_their_mean_size": 4.7}, "r²SCAN-D4 against ωB97M-V": {"on_each_member's_sign": {"agree": 3, "disagree": 0}, "on_each_pair's_order": {"agree": 3, "disagree": 0}, "mean_difference": -0.533, "mean_absolute_difference_as_percent_of_the_mean_size": 17.4, "mean_absolute_difference_in_changes_between_members_as_percent_of_their_mean_size": 9.5}, "B2GP-PLYP-D3(BJ) against ωB97M-V": {"on_each_member's_sign": {"agree": 3, "disagree": 0}, "on_each_pair's_order": {"agree": 3, "disagree": 0}, "mean_difference": -0.263, "mean_absolute_difference_as_percent_of_the_mean_size": 8.6, "mean_absolute_difference_in_changes_between_members_as_percent_of_their_mean_size": 10.1}, "CCSD(T) against ωB97M-V": {"on_each_member's_sign": {"agree": 3, "disagree": 0}, "on_each_pair's_order": {"agree": 3, "disagree": 0}, "mean_difference": -0.173, "mean_absolute_difference_as_percent_of_the_mean_size": 5.7, "mean_absolute_difference_in_changes_between_members_as_percent_of_their_mean_size": 6.1}}}, {"quantity": "the peak of the total cross section for ionisation by electrons, in Å²", "methods_and_checks": ["The binary-encounter-Bethe (BEB) model, on PySCF's Hartree–Fock orbitals with its threshold moved to DFT's ionisation energy, or on G₀W₀'s levels from ωB97X-D3(BJ). Both have core potentials beyond Ne. On 1 measured peak cross section of a transition metal's compound, BEB on Hartree–Fock's levels is off by 0.30 Å² (2.0%), but that is too few to judge."], "members": [{"member": "RhF3", "BEB on Hartree–Fock's levels": 6.72, "BEB on G₀W₀'s levels": 8.65}, {"member": "RhF2(OH)", "BEB on Hartree–Fock's levels": 7.6, "BEB on G₀W₀'s levels": 9.69}, {"member": "Rh(OH)3", "BEB on Hartree–Fock's levels": 9.86, "BEB on G₀W₀'s levels": 12.3}], "agreement": {"BEB on G₀W₀'s levels against BEB on Hartree–Fock's levels": {"on_each_member's_sign": {"agree": 3, "disagree": 0}, "on_each_pair's_order": {"agree": 3, "disagree": 0}, "mean_difference": 2.15, "mean_absolute_difference_as_percent_of_the_mean_size": 26.7, "mean_absolute_difference_in_changes_between_members_as_percent_of_their_mean_size": 16.2}}}, {"quantity": "the mean static electronic polarisability, in Å³", "methods_and_checks": ["ωB97M-V without its VV10 term, in PySCF, with all electrons in x2c-TZVPPall and diffuse functions. The polarisability is the electronic part alone, from the dipole in small static fields. The check that follows covers only the members that are marked as within it. On 16 measured polarisabilities (of hydrides, halides, three metallocenes and OsO4), ωB97M-V is off by a mean of 0.31 Å³ (3.6%), which passes the limit of 6% that was set beforehand, as do its trends."], "members": [{"member": "RhF3", "ωB97M-V": 5.33}, {"member": "RhF2(OH)", "ωB97M-V": 6.14}, {"member": "Rh(OH)3", "ωB97M-V": 7.78}]}]}